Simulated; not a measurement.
{"formula": "SrCaAg10", "space_group": "Pmmm", "property": "electric field gradients and quadrupole couplings", "method": {"name": "r²SCAN", "program": "dft", "known_error": "In our tests on 74 crystals, 83 quadrupole couplings of various elements lay typically 10% from the measured ones, and within 25% four times in five, though small ones can be far off."}, "notes": ["The gradients are for atoms at rest. Vzz is the tensor's principal value of largest size. A coupling is the size of eQVzz/h, for the isotope's tabulated quadrupole moment Q (Stone, IAEA, INDC(NDS)-0833, 2021). A site's number counts its element's sites in the structure's order."], "caution": "Some of these results are doubtful; see the notes after them.", "values": {"sites": {"Sr": {"Vzz_1e21_V_per_m2": 4.45, "asymmetry": 0.02, "isotope": "87Sr", "quadrupole_coupling_size_MHz": 32.8, "highest_NQR_line_MHz": 5.46}, "Ca": {"Vzz_1e21_V_per_m2": 2.29, "asymmetry": 0.01, "Vzz_axis": "along a", "isotope": "43Ca", "quadrupole_coupling_size_MHz": 2.26, "highest_NQR_line_MHz": 0.485}, "Ag1": {"Vzz_1e21_V_per_m2": 7.99, "asymmetry": 0.78}, "Ag2": {"Vzz_1e21_V_per_m2": 8.88, "asymmetry": 0.95}, "Ag3": {"Vzz_1e21_V_per_m2": -8.05, "asymmetry": 0.07}, "Ag4": {"Vzz_1e21_V_per_m2": -8.68, "asymmetry": 0.04}, "Ag5": {"Vzz_1e21_V_per_m2": 8.6, "asymmetry": 0.83}}}, "structure": {"cell": {"a": 4.627, "b": 5.637, "c": 9.746}, "sites": [["Sr", "1a", 0, 0, 0], ["Ca", "1g", 0, 0.5, 0.5], ["Ag", "1d", 0.5, 0, 0.5], ["Ag", "1f", 0.5, 0.5, 0], ["Ag", "2q", 0, 0, 0.3386], ["Ag", "2r", 0, 0.5, 0.1732], ["Ag", "4v", 0.5, 0.2509, 0.2522]], "relaxed_in": "r²SCAN", "starting_structure": "a calculated one from the Alexandria database"}, "ground_state": {"method": "r²SCAN", "program": "dft", "energy_above_hull_meV_per_atom": 3, "magnetic_order": "none"}, "notes_on_the_results": {"notes": ["At Sr, Ag1, Ag2, Ag3, Ag4 and Ag5, a coarser mesh of k-points may change the gradient by up to a quarter, or by 0.04 × 10²¹ V/m² where it is small.", "Where the asymmetry is near 1, Vzz's sign and axis say little."]}, "run_times": {"this_property": ["r²SCAN single point with electric field gradients, 2 runs (12 atoms): 13 s (360 k-points) and 21 s (770 k-points) on 16 vCPUs (AMD EPYC)."]}}